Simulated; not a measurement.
{"material": "A free film of polar orthorhombic (Pca2₁) HfO2 with (010) faces, 6 layers of cations thick, in a 2×1 cell, at its crystal's own lattice, bare, doped with 1 × (1 Si for Hf) in the cell", "series": ["A free film of HfO2, 6 layers of cations thick, with 4 in each, at its crystal's own lattice, doped with 1 × (1 Si for Hf) in the cell. What changes is the phase and its face.", "A free film of a compound in the phase polar orthorhombic (Pca2₁) with (010) faces, 6 layers of cations thick, in a 2×1 cell, at its crystal's own lattice, bare, doped with 1 × (1 Si for the host's cation) in the cell. What changes is the compound.", "A free film of polar orthorhombic (Pca2₁) HfO2 with (010) faces, 6 layers of cations thick, in a 2×1 cell, at its crystal's own lattice, bare, doped with 1 × (a dopant's neutral group) in the cell. What changes is the dopant."], "method": "Plane-wave PAW DFT in VASP 6.6.1, with static nuclei and a 600 eV cutoff, on a neutral periodic film of Hf23SiO48 with 14 Å of vacuum and a dipole correction. It was cut from the crystal's r²SCAN+rVV10 structure (indexed on a cell of 5.225, 5.015 and 5.038 Å at 90.0°, 90.0° and 90.0°), with a face of 10.076 × 5.225 Å at 90.0°. Energies are on a 1×2 k-mesh that is shifted off Γ. Levels are on a 1×2 one with Γ, which can miss a band's edge, and so are HSE06's energies, as differences from r²SCAN+rVV10's. One-shot HSE06 is HSE06's energy and levels on r²SCAN+rVV10's orbitals, without self-consistency. There is no vibrational energy, substrate or electrode. The cell has 24 cation sites, 4 in each layer, so the dopants aren't dilute. At each depth the learned potential PET-MAD, with an electrostatic term of ours, searched their sites and surroundings, from the undoped film's r²SCAN+rVV10 structure. The dopants stay in the named layers of cations, or for an anion beside them, and anything that only balances their charge may lie about a layer further. The middle is only 2 layers under a face's, so it isn't the bulk. It is both central layers, which dopants may share, so the sign of the vacuum's step there can depend on which the search took. r²SCAN+rVV10 relaxed the lowest few, with every atom free and steps from PET-MAD, and the other functionals' values are single points on the lowest that keeps the phase, or failing that the lowest. For the solution energy the undoped film takes up 1 cation of α-cristobalite and gives off 1 cation of monoclinic HfO2. By our own mark, a doped film keeps its phase if the bonds of the half of its cations that lie furthest from the dopants are, as vectors, within 0.16 Å of the undoped film's on average.", "known_errors": ["r²SCAN+rVV10's segregation energies, against 4 estimated from annealed surfaces (Y in ZrO2 and Al2O3, Ca in MgO and Mg in Al2O3): 143% off on average (our mark is 50%), and 3 are too large in size; 4 of 4 have the right sign. This missed our marks. Their trends across dopants, and the solution energies, are unchecked.", "The crystals' ionisation energies in HSE06, one-shot or self-consistent, against 9 from photoemission on oxides and GaN: 7% off on average (our mark is 10%), and 3 are too large in size; the changes between them are 71% off (mark 50%), and 24 of 27 go the right way. This missed our marks.", "A search with twice the effort, from another seed, found a lower form, by over 0.05 eV a cell, in 3 of 35 of the dopants' depths that keep their phase. The largest gain was 1.05 eV a cell, or 70% of their mean solution energy.", "In PBEsol, Quantum ESPRESSO's energies for each area differ from VASP's by 1.1% on average, in 82 of our bare films.", "On average over the 348 of our bare HfO2 films that had both, one-shot HSE06 differs from self-consistent HSE06 by 0.3% in the energy for each area, +0.05 eV (+0.6%) in the ionisation energy and +0.13 eV (+2.5%) in the gap.", "Another code, our DFT code, with its own PAW files, puts the polar, antipolar and tetragonal crystals' r²SCAN+rVV10 energies over the monoclinic's within 2.1 meV per cation of VASP's, and within 3.5%.", "A dopant's own empty level may be further off. One-shot gaps are wider than self-consistent ones by 10% in TiO2, 32% in CeO2, and within 5% of them in our other compounds that had both.", "A doped film often has several nearly tied forms, and which is lowest can change the vacuum's step by 1 eV, or as much as its whole size."], "doubts": ["Some of these results are doubtful; see the notes after them."], "thickness_at_the_crystal's_density_nm": 1.5, "segregation_energy_eV_per_Si": {"about": "The film's energy with the dopants there, over that with them in its middle.", "in the top layer": {"r²SCAN+rVV10": -1.371, "r²SCAN": -1.389, "PBEsol": -1.249, "LDA": -1.284, "one-shot HSE06": -1.497, "methods_agree_on_the_sign": "yes"}, "in the second layer": {"r²SCAN+rVV10": -1.246, "r²SCAN": -1.236, "PBEsol": -1.205, "LDA": -1.278, "one-shot HSE06": -1.255, "methods_agree_on_the_sign": "yes"}}, "about_the_edges": "Against the vacuum beside each face. The film's own edges are its last filled and first empty levels, wherever in the film they lie.", "the_undoped_film's_own_edges_eV": {"r²SCAN+rVV10": {"top": {"ionisation_energy": 8.13, "electron_affinity": 3.77}, "bottom": {"ionisation_energy": 8.1, "electron_affinity": 3.74}, "gap": 4.36}, "one-shot HSE06": {"top": {"ionisation_energy": 8.9, "electron_affinity": 3.35}, "bottom": {"ionisation_energy": 8.87, "electron_affinity": 3.31}, "gap": 5.56}}, "about_the_sites": "Coordinations are Hoppe's effective ones, with their weighted bond lengths, and charges are Bader's.", "with_the_dopants": {"in the top layer": {"search": "PET-MAD relaxed 178 starts, of which 0 left the phase, and r²SCAN+rVV10 relaxed 1. Of PET-MAD's starts, 4 came from the forms that like dopants or hosts take.", "r²SCAN+rVV10_change_in_the_bonds_far_from_them_A": 0.01, "that_change_in_each_layer_from_the_top_A": [0.44, 0.23, 0.06, 0.02, 0.01, 0.01], "solution_energy_eV_per_Si": {"r²SCAN+rVV10": -0.365, "r²SCAN": -0.311, "PBEsol": -0.322, "LDA": -0.385, "one-shot HSE06": -0.289, "methods_agree_on_the_sign": "yes"}, "change_from_the_undoped_film_in_the_top's_vacuum_over_the_bottom's_eV": {"r²SCAN+rVV10": -0.17, "r²SCAN": -0.17, "PBEsol": -0.15, "LDA": -0.15}, "the_film's_own_edges_eV": {"r²SCAN+rVV10": {"top": {"ionisation_energy": 7.98, "electron_affinity": 3.6}, "bottom": {"ionisation_energy": 8.12, "electron_affinity": 3.74}, "gap": 4.38}, "one-shot HSE06": {"top": {"ionisation_energy": 8.75, "electron_affinity": 3.18}, "bottom": {"ionisation_energy": 8.89, "electron_affinity": 3.32}, "gap": 5.58}}, "r²SCAN+rVV10_sites": [{"what": "Si", "depth_under_the_top_layer_A": -0.16, "coordination": 3.9, "bond_A": 1.639, "bader_charge_e": 3.21}]}, "in the second layer": {"search": "PET-MAD relaxed 224 starts, of which 0 left the phase, and r²SCAN+rVV10 relaxed 3. Of PET-MAD's starts, 2 came from the forms that like dopants or hosts take. The others ended +0.81 and +0.92 eV from this one.", "r²SCAN+rVV10_change_in_the_bonds_far_from_them_A": 0.1, "that_change_in_each_layer_from_the_top_A": [0.26, 0.4, 0.3, 0.21, 0.08, 0.03], "solution_energy_eV_per_Si": {"r²SCAN+rVV10": -0.239, "r²SCAN": -0.159, "PBEsol": -0.277, "LDA": -0.378, "one-shot HSE06": -0.047, "methods_agree_on_the_sign": "yes"}, "change_from_the_undoped_film_in_the_top's_vacuum_over_the_bottom's_eV": {"r²SCAN+rVV10": 0.05, "r²SCAN": 0.05, "PBEsol": 0.05, "LDA": 0.05}, "the_film's_own_edges_eV": {"r²SCAN+rVV10": {"top": {"ionisation_energy": 8.23, "electron_affinity": 4.26}, "bottom": {"ionisation_energy": 8.15, "electron_affinity": 4.18}, "gap": 3.97}, "one-shot HSE06": {"top": {"ionisation_energy": 9.0, "electron_affinity": 3.78}, "bottom": {"ionisation_energy": 8.92, "electron_affinity": 3.7}, "gap": 5.22}}, "r²SCAN+rVV10_sites": [{"what": "Si", "depth_under_the_top_layer_A": 2.86, "coordination": 4.8, "bond_A": 1.711, "bader_charge_e": 3.23}]}, "in the middle": {"search": "PET-MAD relaxed 228 starts, of which 1 left the phase, and r²SCAN+rVV10 relaxed 2. Of PET-MAD's starts, 4 came from the forms that like dopants or hosts take. The others ended +0.03 eV from this one.", "r²SCAN+rVV10_change_in_the_bonds_far_from_them_A": 0.07, "that_change_in_each_layer_from_the_top_A": [0.09, 0.15, 0.31, 0.23, 0.07, 0.03], "solution_energy_eV_per_Si": {"r²SCAN+rVV10": 1.007, "r²SCAN": 1.077, "PBEsol": 0.928, "LDA": 0.899, "one-shot HSE06": 1.208, "methods_agree_on_the_sign": "yes"}, "change_from_the_undoped_film_in_the_top's_vacuum_over_the_bottom's_eV": {"r²SCAN+rVV10": 0.06, "r²SCAN": 0.06, "PBEsol": 0.05, "LDA": 0.05}, "the_film's_own_edges_eV": {"r²SCAN+rVV10": {"top": {"ionisation_energy": 8.18, "electron_affinity": 3.97}, "bottom": {"ionisation_energy": 8.09, "electron_affinity": 3.88}, "gap": 4.21}, "one-shot HSE06": {"top": {"ionisation_energy": 8.95, "electron_affinity": 3.49}, "bottom": {"ionisation_energy": 8.87, "electron_affinity": 3.4}, "gap": 5.47}}, "r²SCAN+rVV10_sites": [{"what": "Si", "depth_under_the_top_layer_A": 4.98, "coordination": 4.0, "bond_A": 1.682, "bader_charge_e": 3.21}]}}, "r²SCAN+rVV10_structure_with_the_dopants_in_the_top_layer": {"cell_A": [[10.076, 0.0, 0.0], [0.0, 5.225, 0.0], [0.0, 0.0, 29.0]], "fractional_positions": {"O": "0.4663 0.3860 0.7583; 0.0126 0.8906 0.7577; 0.7149 0.7522 0.7517; 0.1826 0.4858 0.7511; 0.2164 0.9158 0.6996; 0.7358 0.2326 0.6902; 0.9948 0.6450 0.6855; 0.4780 0.2192 0.6755; 0.4967 0.7222 0.6723; 0.9775 0.1441 0.6708; 0.2433 0.4002 0.6650; 0.7513 0.7239 0.6625; 0.7948 0.1165 0.6012; 0.0493 0.3713 0.5982; 0.3160 0.1346 0.5974; 0.5689 0.3220 0.5961; 0.5377 0.8078 0.5823; 0.0572 0.8698 0.5786; 0.8136 0.6153 0.5745; 0.2948 0.6396 0.5743; 0.0020 0.2318 0.5085; 0.5058 0.2192 0.5072; 0.2529 0.2656 0.5072; 0.7548 0.2530 0.5071; 0.5075 0.7289 0.4956; 0.7545 0.7600 0.4951; 0.0024 0.7345 0.4940; 0.2535 0.7679 0.4923; 0.5665 0.3705 0.4289; 0.0500 0.3649 0.4267; 0.8173 0.1184 0.4261; 0.2934 0.1704 0.4216; 0.3249 0.6571 0.4057; 0.8034 0.6324 0.4021; 0.0628 0.8708 0.4011; 0.5585 0.8740 0.3996; 0.7502 0.2338 0.3403; 0.5028 0.2592 0.3402; 0.2497 0.2669 0.3304; 0.0049 0.6134 0.3303; 0.2421 0.7736 0.3279; 0.7521 0.7384 0.3161; 0.4970 0.7367 0.3160; 0.9834 0.1083 0.3054; 0.4623 0.1912 0.2553; 0.7409 0.2128 0.2491; 0.2451 0.6374 0.2437; 0.9618 0.6342 0.2417", "Si": "0.1083 0.7166 0.7257", "Hf": "0.3140 0.2492 0.7234; 0.6062 0.5087 0.7171; 0.8568 0.9204 0.7148; 0.6150 0.0051 0.6380; 0.8752 0.4315 0.6369; 0.1385 0.0762 0.6325; 0.4062 0.4860 0.6247; 0.8783 0.9617 0.5445; 0.6379 0.5202 0.5406; 0.1227 0.5358 0.5405; 0.3774 0.9609 0.5396; 0.3855 0.4640 0.4629; 0.1227 0.0332 0.4610; 0.8751 0.4591 0.4600; 0.6360 0.0240 0.4582; 0.1580 0.5134 0.3753; 0.6259 0.5378 0.3679; 0.3718 0.9833 0.3660; 0.8850 0.9350 0.3649; 0.6162 0.0517 0.2915; 0.3676 0.4702 0.2860; 0.8653 0.4164 0.2853; 0.0962 0.8155 0.2762"}}, "notes_on_the_results": {"doubts": ["With the host's own atoms put back, the film with the dopants in the second layer relaxes in PET-MAD to 0.40 eV over the undoped film, so its values probably include a lasting rearrangement of the host."]}, "run_times": ["a crystal's r²SCAN+rVV10 relaxation in VASP, with steps from PET-MAD, 7 runs (12 atoms): 264 to 519 s each on 8 vCPUs (AMD EPYC).", "a search of the faces with the learned potential PET-MAD, 4 runs (36 to 72 atoms): 121 to 389 s each on 16 vCPUs (AMD EPYC, Intel Xeon).", "a film's r²SCAN+rVV10 relaxation in VASP, with steps from PET-MAD, 15 runs (36 to 72 atoms): 500 to 1,467 s each on 16 vCPUs (AMD EPYC, Intel Xeon).", "a crystal's r²SCAN+rVV10 relaxation in VASP, with steps from PET-MAD, 3 runs (12 to 24 atoms): 415 to 482 s each on 16 vCPUs (AMD EPYC).", "a search of the dopants' sites with the learned potential PET-MAD, 6 runs (72 atoms): 173 to 283 s each on 32 vCPUs (AMD EPYC, Intel Xeon).", "a search of the dopants' sites with the learned potential PET-MAD, 5 runs (72 atoms): 28 to 91 s each on 8 vCPUs (AMD EPYC, Intel Xeon).", "a film's single points in VASP, in r²SCAN+rVV10, r²SCAN, PBEsol and the LDA, with Bader's charges by critic2, 4 runs (72 atoms): 1,428 to 1,812 s each on 16 vCPUs (AMD EPYC).", "a film's one-shot HSE06 single point in VASP, after one in r²SCAN+rVV10, 4 runs (72 atoms): 809 to 961 s each on 16 vCPUs (AMD EPYC, Intel Xeon).", "a crystal's single points in VASP, in r²SCAN+rVV10, r²SCAN, PBEsol and the LDA, with Bader's charges by critic2, 2 runs (12 to 24 atoms): 203 to 393 s each on 8 vCPUs (AMD EPYC).", "a crystal's one-shot HSE06 single point in VASP, after one in r²SCAN+rVV10, 3 runs (12 to 24 atoms): 104 to 187 s each on 8 vCPUs (AMD EPYC).", "a crystal's single points in VASP, in r²SCAN+rVV10, r²SCAN, PBEsol and the LDA, with Bader's charges by critic2 (12 atoms): 176 s on 16 vCPUs (AMD EPYC)."]}